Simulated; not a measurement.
{"formula": "Sr3Sn2VO9", "space_group": "C2/m", "property": "Bader charges", "method": {"name": "r²SCAN+U (U = 1 eV on V), with Bader's analysis of the density", "program": "our DFT code", "known_error": "In our tests on over 100 crystals, our DFT code's and VASP's mean charges of an element differed by 0.01 e in the median, and by about 0.3 e at most, in perchlorates, where our DFT code's match a calculation with all the electrons."}, "notes": ["Sites are numbered by element in the order of the structure's list, and are given only where an element's atoms differ by 0.05 e or more.", "A Bader charge is not an oxidation state: in a salt it's usually smaller, and in an alloy it also counts how the atoms share the space.", "Our own script averages the atoms' charges, and gives any maximum of the density on a bond between two like atoms of a non-metal or metalloid to those atoms.", "The values leave out spin–orbit coupling.", "The remaining notes are on the crystal's structure and ground state.", "r²SCAN+U can choose the wrong magnetic order, or give one to a crystal that really has none.", "A U can give moments to a compound with one d electron that really has none, as it does the metal SrVO₃, and VO₂, whose ions really pair.", "With a U, an order of the d orbitals can distort a crystal far more than it really does."], "structure": {"cell": {"a": 9.739, "b": 5.679, "c": 6.921, "beta": 91.02}, "sites": [["Sr", "2a", 0, 0, 0], ["Sr", "4i", 0.3349, 0, 0.3351], ["Sn", "4i", 0.3307, 0, 0.827], ["V", "2c", 0, 0, 0.5], ["O", "2b", 0, 0.5, 0], ["O", "4e", 0.25, 0.25, 0], ["O", "4i", 0.145, 0, 0.6765], ["O", "8j", 0.095, 0.2465, 0.3491]], "relaxed_in": "r²SCAN+U (U = 1 eV on V)", "starting_structure": "a calculated one from the Alexandria database"}, "values": {"mean_charges_e": {"Sr": 1.64, "Sn": 2.61, "V": 2.25, "O": -1.37}, "charges_of_unlike_sites_e": {"O1": -1.42, "O2": -1.42, "O3": -1.31, "O4": -1.37}, "mean_basin_volumes_Å3": {"Sr": 16.2, "Sn": 9.2, "V": 6.8, "O": 13.1}}, "ground_state": {"method": "r²SCAN+U", "program": "our DFT code", "energy_above_hull_meV_per_atom": 50, "magnetic_order": "antiferromagnetic"}, "notes_on_the_results": {"notes": ["The remaining notes are on the crystal's structure and ground state.", "The crystal's relaxation began in space group P-3m1 with 15 atoms in the primitive cell, and didn't keep that symmetry."]}, "run_times": {"this_property": ["Our DFT code, r²SCAN+U single point with Bader charges (30 atoms, 120 k-points, spin-polarised): 2.0 min on 16 vCPUs (AMD EPYC)."]}}